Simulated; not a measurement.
{"formula": "Ti3TaN4", "space_group": "Pm-3m", "property": "surface energy and work function", "of": {"face": "(2 1 0)", "terminations": ["Ti2N2, with TiTaN2 at 0.96 Å beneath it as cut", "TiTaN2, with Ti2N2 at 0.96 Å beneath it as cut"]}, "method": {"name": "r²SCAN on a slab", "program": "dft", "known_error": "In our r²SCAN tests, work functions were 0.2 eV too low on average and up to 0.7 (37 faces of 16 crystals), and five elements' mean surface energies within 21% of measurement; compounds' are untested."}, "notes": ["The surface stress is rough: in our test on one face of a metal, it went from 0.8 to 1.9 N/m with the mesh and the thickness.", "The cut breaks 24.4 Ti–Ta (3.03 Å), 24.4 Ti–Ti (3.03 Å), 22.0 Ti–N (2.14 Å) and 7.3 Ta–N (2.14 Å) bonds per nm², for the two new faces together.", "The slab's two sides differ, so its energy and stress are their means, and any pair of numbers is in the order of the terminations.", "The slab is bare and stoichiometric. A learned potential (PET-OMat) chose its cut and starting positions, from which r²SCAN relaxed it, with its middle held. A reconstruction may have been missed, and no other thickness was tried.", "The values leave out spin–orbit coupling."], "values": {"mean_surface_energy_J_per_m2": 2.23, "work_function_eV": [2.98, 3.02], "mean_tensile_surface_stress_averaged_over_directions_N_per_m": 1.8, "outer_atoms_move_out_from_slab_middle_A": [{"Ti": -0.22, "N": -0.03}, {"Ta": -0.23, "N": -0.01, "Ti": -0.21}]}, "structure": {"cell": {"a": 4.28}, "sites": [["Ti", "3c", 0, 0.5, 0.5], ["Ta", "1a", 0, 0, 0], ["N", "1b", 0.5, 0.5, 0.5], ["N", "3d", 0.5, 0, 0]], "relaxed_in": "r²SCAN", "starting_structure": "an ordered model of a disordered alloy, made by putting other elements into a structure from the Materials Project or the Crystallography Open Database and relaxing it with the learned potential PET-OMat", "slab": {"atoms": 48, "thickness_A": 11.5, "surface_cell": {"a": 4.28, "b": 9.57, "gamma": 90.0}}}, "ground_state": {"method": "r²SCAN", "program": "dft", "energy_above_hull_meV_per_atom": 64, "magnetic_order": "none"}, "notes_on_the_results": {"notes": ["Another cut of this face gives 2.32 J/m², as the mean of its two sides."]}, "run_times": {"this_property": ["The learned potential PET-OMat, first guess at the structure, which DFT may not use (8 atoms): 7 s on 4 vCPUs (Intel Xeon).", "The learned potential PET-OMat, screening and relaxations of candidate slabs, 3 runs (at most 112 atoms): from 30 s (1 face) to 56 s (7 faces) on 16 vCPUs, summing to 2.1 min.", "r²SCAN relaxation in a fixed cell, 4 runs (cell with vacuum): from 10 s (24 atoms, 81 k-points, 5 steps) to 88 s (48 atoms, 36 k-points, 6 steps) on 16 vCPUs (AMD EPYC), summing to 3.4 min.", "r²SCAN single point, 4 runs (cell with vacuum): from 11 s (24 atoms, 169 k-points) to 69 s (48 atoms, 78 k-points) on 16 vCPUs (AMD EPYC), summing to 3.1 min.", "r²SCAN single point, 3 runs (8 atoms): from 13 s (2,704 k-points) to 32 s (2,574 k-points) on 4 vCPUs (AMD EPYC), summing to 67 s.", "Together these used 2.4 vCPU-hours.", "These runs were for 4 cuts of its faces together."]}}